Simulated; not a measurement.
{"formula": "YZn17Al", "space_group": "R3m", "property": "optical response and colour of a metal", "method": {"name": "r²SCAN", "program": "dft", "known_error": "In our tests on 21 metals, its reflectance near 633 nm missed the measured one by 4 percentage points in the median, but by 19 to 28 in copper, TiN and AuAl₂, and in an earlier test by 38 in VN."}, "notes": ["The spectrum is that of independent particles, without local fields or spin–orbit coupling. The free electrons' damping isn't calculated, but taken as 0.1 eV. The transitions between bands are smeared by 0.1 eV, and their lifetimes, which would smooth peaks and dips, are left out.", "A reflectance is a flat surface's at normal incidence, and the colour is that of its mirror reflection in daylight. They and ε are means over polarisations. The film is free-standing and has that mean ε, and the sunlight is AM1.5G. The sphere is far smaller than the wavelength, and a value for a range is a mean over photon energy. The dip is the lowest clear local minimum from 390 to 750 nm, and its place is only rough.", "The lowest plasmon is taken as the first energy at which ε₁ rises through zero with an ε₂ under 2, or under 5 if that zero is sharp. The strongest peak of energy loss can lie far higher. Over 8 eV ε₁ often grazes zero, so the plasmon can be many eV wide, and another zero could have counted. Its energy hasn't been tested against measurement."], "values": {"unscreened_plasma_energy_of_free_electrons_eV": 4.66, "polarisation_of_plasmon_and_onset": "none, as they are those of the mean ε", "lowest_plasmon_eV": 12.43, "interband_onset_eV": null, "reflectance_percent": {"450 nm": 74, "550 nm": 73, "633 nm": 70, "650 nm": 70}, "permittivity_at_633_nm": {"ε1": -14, "ε2": 38}, "dip_in_reflectance": {"wavelength_nm": 690, "reflectance_percent": 70}, "interband_ε2": {"0.5 eV": 141, "0.75 eV": 105, "1 eV": 73, "1.25 eV": 44, "1.5 eV": 46, "2 eV": 37, "3 eV": 16, "5 eV": 3.6}, "plasmonic_quality_−ε1/ε2_at_633_nm": 0.38, "colour_CIELAB": {"L*": 88, "a*": -1, "b*": -1, "C*": 2}, "sunlight_absorbed_by_an_opaque_piece_percent": 26, "daylight_through_a_10_nm_film_percent": 10, "width_of_hyperbolic_range_eV": 0.0, "absorption_of_a_small_sphere_in_water_um2_per_um3": {"400 to 700 nm": 7.8, "700 to 1350 nm": 2.8}, "mean_interband_ε2_from_800_to_2500_nm": 78}, "structure": {"cell": {"a": 8.733, "c": 13.274}, "sites": [["Y", "3a", 0, 0, 0.0003], ["Zn", "3a", 0, 0, 0.2391], ["Zn", "3a", 0, 0, 0.4347], ["Zn", "9b", 0.1636, 0.8364, 0.1594], ["Zn", "9b", 0.166, 0.834, 0.8325], ["Zn", "9b", 0.1669, 0.8331, 0.5137], ["Zn", "18c", 0.005, 0.3561, 0.0012], ["Al", "3a", 0, 0, 0.7514]], "relaxed_in": "r²SCAN", "starting_structure": "a calculated one from the Alexandria database"}, "ground_state": {"method": "r²SCAN", "program": "dft", "energy_above_hull_meV_per_atom": 38, "magnetic_order": "none"}, "notes_on_the_results": {"notes": ["The free electrons' plasma energy is 4.66 eV (4.6 across c and 4.7 along c). With the transitions between bands, the lowest plasmon lies at 12.43 eV, where the mean ε₁ rises through zero and ε₂, with the free electrons' part, is 0.71.", "The mean ε₂ of the transitions between bands is already over 1 at 0.3 eV, the lowest energy that is looked at, so no onset is given. A clear window, in which it stays under 1 just above the plasmon, is looked for only where the plasmon lies under 5 eV.", "At 633 nm, depending on the polarisation, it reflects 72% across c and 68% along c, a contrast of 4 points.", "The absorption of a small sphere of it in water has no strong, clear peak between 0.5 and 5 eV, but rises to 73 μm² per μm³ by 5 eV. The sphere's plasmon needs ε₁ near −3.5 and a small ε₂."]}, "run_times": {"this_property": ["r²SCAN single point with independent-particle optics (19 atoms, 200 k-points, 204 bands, k·p interpolation between the k-points): 5.7 min on 4 vCPUs (Intel Xeon)."]}}